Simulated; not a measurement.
{"formula": "K2NpTa3O12", "space_group": "R-3m", "property": "effective masses", "method": {"name": "r²SCAN without spin–orbit coupling or phonons, as the bare bands' conductivity masses, averaged over each edge's carriers at 300 K", "program": "The DFT code and BoltzTraP2 26.3.1"}, "notes": ["A carrier's mass is the harmonic mean over directions.", "The distance to the next band is the least at one k-point, among the states within 0.1 eV of the edge.", "A density-of-states mass gives the effective density of states at 300 K, and can lie under the conductivity mass where a band isn't parabolic.", "Values are capped at 50 mₑ. A heavier mass is only rough, and the interpolation's noise can make it far too light.", "In reality an actinide's 5f bands are much changed by spin–orbit coupling and by correlation, which are left out, so the figures for any edge that is made of them are only a rough guide.", "Coordinates of k are in the reciprocal axes of the conventional cell.", "The remaining notes are on the crystal's structure and ground state.", "Where empty 5f levels set the gap, that in r²SCAN can be far narrower than a hybrid functional's, and we haven't tested it against measurement.", "With spin–orbit coupling a gap in r²SCAN is usually too narrow, so it needn't be nearer the real one than the gap without."], "caution": "Some of these results are doubtful; see the notes after them.", "structure": {"cell": {"a": 7.374, "c": 18.789}, "sites": [["K", "6c", 0, 0, 0.4035], ["Np", "3a", 0, 0, 0], ["Ta", "9d", 0.5, 0, 0.5], ["O", "18h", 0.1265, 0.8735, 0.1852], ["O", "18h", 0.1273, 0.8727, 0.9375]], "relaxed_in": "r²SCAN", "starting_structure": "a calculated one from the Alexandria database"}, "values": {"electron_mass_mₑ": "over 50", "electron_masses_by_direction_mₑ": {"in the ab plane": "over 50", "along c": "over 50"}, "electron_density_of_states_mass_mₑ": 39, "effective_density_of_conduction_states_at_300_K_per_cm3": 6.1e+21, "conduction_bottom_at": "Γ", "distance_to_the_next_conduction_band_eV": 0.55, "hole_mass_mₑ": 2.8, "hole_masses_by_direction_mₑ": {"in the ab plane": 4.4, "along c": 1.6}, "hole_density_of_states_mass_mₑ": 5.2, "effective_density_of_valence_states_at_300_K_per_cm3": 3e+20, "valence_top_at": "near k = (0.11, 0.03, 1.5)", "distance_to_the_next_valence_band_eV": 0.02}, "ground_state": {"method": "r²SCAN", "program": "dft", "energy_above_hull_meV_per_atom": 76, "magnetic_order": "none"}, "notes_on_the_results": {"notes": ["The conduction band comes within 0.02 eV of its bottom at a point near k = (0.11, 0.03, 1.5) too.", "Electrons, whose edge lies at Γ: 20000 mₑ in the ab plane and 19000 along c, with a harmonic mean of 19000. Their band comes within 0.02 eV of that edge at a point near k = (0.11, 0.03, 1.5), where the gap counts as direct. Their density-of-states mass, with all bands and valleys, is 38.8 mₑ. At the edge's own wavevector, the next band lies 0.97 eV higher. Among the states within 0.1 eV of the edge, that vertical distance falls to about 0.55 eV.", "With spin–orbit coupling the conduction bottom is at the zone-boundary point k = (0, 0, 1.5), so the electrons' masses may differ from these.", "The gap of these bands, 0.95 eV, is well under HSE06's with spin–orbit coupling, 2.25, so their edges may be other states than the real ones, or have other shapes."], "on_the_method": {"known_error": "We have no test on bands as narrow as its electrons', whose masses depend strongly on the functional, and whose real carriers often hop as small polarons."}}, "run_times": {"this_property": ["r²SCAN single point with band energies, 5 runs (18 atoms, 108 k-points): from 12 s (bands at 32 k-points) to 50 s (bands at 320 k-points) on 16 vCPUs (Intel Xeon), summing to 2.8 min.", "r²SCAN single point with band energies (18 atoms, 108 k-points, bands at 1 k-point): 25 s on 4 vCPUs (Intel Xeon).", "BoltzTraP2, band interpolation and Boltzmann transport (18 atoms, 5 bands, 443 irreducible k-points): 4 s on 4 vCPUs (AMD EPYC).", "Together these used 46 vCPU-minutes."]}}